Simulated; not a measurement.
{"formula": "Zn2MoO4(SeO3)", "space_group": "P2_1", "property": "an insulator's quasiparticle gap, as photoemission measures it", "method": {"name": "G₀W₀, starting from the crystal as relaxed in r²SCAN", "program": "dft", "settings": {"start": "HSE06"}, "as_run": ["G₀W₀ from HSE06, by the DFT code, on the structure that r²SCAN relaxed in the DFT code, with the screening's full dependence on frequency and without spin–orbit coupling or phonons."], "by_quantity": ["band gap, least direct gap: G₀W₀ from HSE06"], "in_general": "One step of many-body perturbation theory corrects a starting functional's band edges for screened exchange and correlation. Excitons, phonons and spin–orbit coupling, which usually lower absorption edges, are left out. Started from r²SCAN it averaged 0.1 eV above 24 simple solids' measured gaps, and started from HSE06 0.3, scattering by 0.2. From r²SCAN, shallow filled d levels left gaps too narrow, by 1.4 eV in CuCl and 0.5 in ZnO, probably partly because our basis is incomplete. The DFT code calculates the quasiparticle levels. Our own scripts extrapolate them in plane waves and k-points, interpolate the corrections onto the crystal's denser bands, and for heavy atoms may estimate spin–orbit coupling from its effect in r²SCAN."}, "notes": ["G₀W₀ from HSE06, by the DFT code, on the structure that r²SCAN relaxed in the DFT code, with the screening's full dependence on frequency and without spin–orbit coupling or phonons."], "caution": "Some of these results are doubtful; see the notes after them.", "values": {"band_gap_by_G₀W₀_from_HSE06_in_eV": 6.62, "least_direct_gap_by_G₀W₀_from_HSE06_in_eV": 6.62, "excess_of_the_least_direct_gap_over_the_band_gap_by_G₀W₀_from_HSE06_in_eV": 0}, "structure": {"cell": {"a": 5.146, "b": 8.321, "c": 7.228, "beta": 98.66}, "sites": [["Zn", "2a", 0.0345, 0, 0.2726], ["Zn", "2a", 0.4394, 0.1767, 0.9853], ["Mo", "2a", 0.4272, 0.665, 0.4836], ["Se", "2a", 0.0391, 0.8783, 0.8854], ["O", "2a", 0.1664, 0.3426, 0.9512], ["O", "2a", 0.2043, 0.6993, 0.8799], ["O", "2a", 0.2206, 0.514, 0.5517], ["O", "2a", 0.2522, 0.846, 0.4498], ["O", "2a", 0.2594, 0.9773, 0.0489], ["O", "2a", 0.2946, 0.1869, 0.338], ["O", "2a", 0.478, 0.109, 0.7327]], "relaxed_in": "r²SCAN", "starting_structure": "a measured one from the Crystallography Open Database"}, "notes_on_the_results": {"notes": ["Band gap by G₀W₀: 6.62 eV, direct, at Γ. Other k-points, in another valley or along a flat band, lie so near an edge in energy that whether the gap is direct is too close to tell. Taken at face value, the valence band is 0.04 eV lower at the zone-boundary point k = (0, 0, 0.5) than at Γ. Here k is in the reciprocal axes of the conventional cell.", "In HSE06, G₀W₀'s two edge states lie 5.35 eV apart. That is 0.05 eV more than HSE06's gap, so they aren't both HSE06's own band edges. With bare exact exchange in place of HSE06's exchange and correlation they would lie 14.6 eV apart, so screening takes back 8.0 eV. The quasiparticles' weights Z are 0.79 at the top and 0.82 at the bottom.", "Convergence: 20 k-points, with the screening and the empty bands cut off at 100 eV, give an unconverged 6.62 eV. Extrapolating the mesh, from 12 and 20 points, changes that by 0.00 eV. Extrapolating the basis, by runs with harder PAW files and cutoffs of up to 260 eV on a coarser mesh, from r²SCAN, and by a remainder that is fitted to higher cutoffs in small cells, changes it by 0.00 eV. The numerical error is about ±0.07 eV, mostly from the basis."], "on_the_method": {"caveats": ["The numerical error is about ±0.07 eV, mostly from the basis."], "uncertainty_of_the_calculation": {"band gap": "0.07 eV"}}}, "run_times": {"this_calculation": ["G₀W₀@HSE06 quasiparticle energies with their ground state, 2 runs (22 atoms, 791 bands, 100 eV screening cutoff): 77 s (12 k-points) and 80 s (20 k-points) on 16 vCPUs (AMD EPYC).", "G₀W₀@r²SCAN quasiparticle energies with their ground state, 3 runs (22 atoms, 2 k-points): from 15 s (791 bands, 100 eV screening cutoff) to 62 s (1,585 bands, 165 eV screening cutoff) on 4 vCPUs (AMD EPYC), summing to 1.8 min.", "G₀W₀@r²SCAN quasiparticle energies with their ground state (22 atoms, 2 k-points, 3,025 bands, 260 eV screening cutoff): 44 s on 16 vCPUs (AMD EPYC).", "r²SCAN single point with band energies, 2 runs (22 atoms, 36 k-points): 21 s (bands at 2 k-points) and 24 s (bands at 11 k-points) on 4 vCPUs (AMD EPYC).", "r²SCAN+SOC single point with band energies (22 atoms, 36 k-points, with a search for the band edges over many further k-points): 64 s on 16 vCPUs (Intel Xeon).", "Together these used 81 vCPU-minutes."]}}